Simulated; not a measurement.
{"formula": "K2MgI4", "space_group": "P2_1/m", "property": "orbital make-up of the electronic states", "method": {"name": "r²SCAN+rVV10, with Löwdin's projections of the states", "program": "our DFT code", "known_error": "In our tests on 61 crystals, our DFT code and VASP agreed within 0.05 eV on a centre and 1 point on a share nine times in ten, but another choice of orbitals often changes a share by 10 to 60% of itself, and typically moves a centre by 0.1 eV, or by 0.3 for an early metal's d and 0.7 for a metal's p."}, "notes": ["Our DFT code projects the states on free atoms' orbitals, made orthogonal by Löwdin's method, and our own script averages over energy, so counts and shares are approximate.", "A shell's centre is the mean energy of the middle 80% of its filled states, over all its element's atoms, and its marks are the means around their 10% and 90% points. Its count includes its share of the bonds, so a formally empty shell has one too.", "Energies are from the valence-band top, and states are counted down to −17 eV. A shell may have gaps between its marks, so its centre is a mean and needn't be a level. Weight in a distant band can pull a mark far out, and the centre too.", "The shares of the highest filled and the lowest empty state are means over any states that are degenerate with them. Those within 0.3 eV can differ, since a flatter band nearby can outweigh that state.", "These states are calculated without spin–orbit coupling, which would split I 5p.", "The remaining notes are on the crystal's structure and ground state.", "The gap of a halide in r²SCAN+rVV10 is typically 25 to 35% too narrow, by our tests.", "With spin–orbit coupling a gap in r²SCAN+rVV10 is usually too narrow, so it needn't be nearer the real one than the gap without."], "caution": "Some of these results are doubtful; see the notes after them.", "values": {"filled_shells": {"K 3p": {"electrons_per_atom": 6.0, "centre_eV": -12.74, "lower_mark_eV": -12.8, "upper_mark_eV": -12.6}, "I 5p": {"electrons_per_atom": 5.7, "centre_eV": -1.06, "lower_mark_eV": -2.2, "upper_mark_eV": -0.3}}, "shares_within_0.3_eV_of_the_valence_band_top_percent": {"I 5p": 99, "the rest": 1}, "shares_within_0.3_eV_of_the_conduction_band_bottom_percent": {"I 5p": 8, "the rest": 92}, "shares_of_the_highest_filled_state_percent": {"I 5p": 99, "the rest": 1}, "shares_of_the_lowest_empty_state_percent": {"I 5p": 5, "the rest": 95}}, "structure": {"cell": {"a": 7.949, "b": 8.117, "c": 9.435, "beta": 107.58}, "sites": [["K", "2e", 0.2239, 0.25, 0.0571], ["K", "2e", 0.2452, 0.25, 0.5605], ["Mg", "2e", 0.7687, 0.25, 0.1948], ["I", "2e", 0.5767, 0.25, 0.3876], ["I", "2e", 0.5775, 0.25, 0.9031], ["I", "4f", -0.0025, 0.0056, 0.7452]], "relaxed_in": "r²SCAN+rVV10", "starting_structure": "a calculated one from the Alexandria database"}, "ground_state": {"method": "r²SCAN+rVV10", "program": "our DFT code", "energy_above_hull_meV_per_atom": 22, "magnetic_order": "none"}, "notes_on_the_results": {"notes": ["The highest energy at which K 3p holds most of the states is −12.64 eV, and the next band begins 1.05 eV above that.", "The rest of the states lies in shells that aren't named, such as most elements' outer s, or in no orbital, as between the atoms. At the conduction-band bottom it is so large that the named shells are a poor description. Most metals' empty p shells aren't projected on, so their neighbours' counts and shares take in part of that weight.", "The remaining notes are on the crystal's structure and ground state.", "Learned potentials relaxed some other structures of this formula and put them higher, and DFT didn't calculate them, so one may still be lower."]}, "run_times": {"this_property": ["Our DFT code, r²SCAN+rVV10 single point with density of states (14 atoms, 36 k-points, 392-point k-mesh for the density of states): 1.9 min on 16 vCPUs (Intel Xeon)."]}}